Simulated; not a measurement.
{"formula": "Cs2RbRhF6", "space_group": "Fm-3m", "property": "band gap", "method": {"name": "HSE06, without phonons or spin–orbit coupling, but for the values that name the coupling", "program": "dft", "known_error": "In our tests on 13 compounds of Ru, Rh or Os without moments, to which it gave under 2.3 eV, HSE06's gap was always wider than the measured one, by 0.35 eV on average."}, "notes": ["If this gap lies between the filled and the empty d levels of Rh, excitations within that shell can absorb light far below it.", "The change that spin–orbit coupling makes to the gap is from HSE06 made self-consistent with it."], "structure": {"cell": {"a": 9.25}, "sites": [["Cs", "8c", 0.25, 0.25, 0.25], ["Rb", "4a", 0, 0, 0], ["Rh", "4b", 0.5, 0.5, 0.5], ["F", "24e", 0.2853, 0, 0]], "relaxed_in": "r²SCAN", "starting_structure": "a calculated one from the Open Quantum Materials Database"}, "values": {"band_gap_eV": 4.69, "gap_type": "direct", "valence_top_at": "X", "conduction_bottom_at": "X", "least_direct_gap_eV": 4.69, "band_gap_with_spin_orbit_eV": 4.57, "least_direct_gap_with_spin_orbit_eV": 4.57}, "ground_state": {"method": "r²SCAN", "program": "dft", "energy_above_hull_meV_per_atom": 0, "band_gap_eV": 2.8, "magnetic_order": "none"}, "run_times": {"this_property": ["HSE06 single point (10 atoms, 4×4×4 k-mesh): 8 s on 16 vCPUs (AMD EPYC).", "r²SCAN+SOC single point with band energies (10 atoms, 3×3×3 k-mesh, with a search for the band edges over many further k-points): 4 s on 16 vCPUs (AMD EPYC).", "HSE06+SOC single point (10 atoms, 4×4×4 k-mesh): 79 s on 16 vCPUs (Intel Xeon).", "Together these used 24 vCPU-minutes."]}}